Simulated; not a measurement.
{"title": "Selective deposition: Ru(EtCp)₂ [bis(ethylcyclopentadienyl)ruthenium] on a layer of the inhibitor Et₂S [diethyl sulfide] on bare Cu(111)", "layer": {"each_molecule_binds_by": "Et₂S → C₄H₉S* + ½ H₂", "molecules_in_the_full_cell": 4, "molecules_per_nm2": 2.7, "note": "The layer is taken as given here, whether or not it would form and last at a process's temperature."}, "notation": "A star marks what is bound to the surface, and an inhibitor's group is written as its formula in square brackets.", "series": [{"series": "Selective deposition: Ru(EtCp)₂ [bis(ethylcyclopentadienyl)ruthenium] on a layer of Et₂S [diethyl sulfide] on each surface", "what_changes": "the surface"}, {"series": "Selective deposition: each precursor on a layer of Et₂S [diethyl sulfide] on bare Cu(111)", "what_changes": "the precursor"}, {"series": "Selective deposition: Ru(EtCp)₂ [bis(ethylcyclopentadienyl)ruthenium] on a layer of each inhibitor on bare Cu(111)", "what_changes": "the inhibitor"}], "method": {"slab": "The slab was cut from the bulk crystal, with 4 atomic layers. The lowest 2 are held at the bulk's places. Its pattern was then repeated in a wider cell. Learned potentials proposed the layer's packing. For this record DFT relaxed all but the 54 held atoms of the slab's 164 (Cu₁₀₈C₁₆H₃₆S₄), in a periodic cell of 13.08 by 13.08 Å at 120° (1.48 nm²) that is 30 Å high. Those atoms and that height are the full layer's.", "dft": "Plane-wave PAW DFT, with a cutoff of 510 eV (around which the plane waves fade out), a 2×2 mesh of k-points shifted from Γ by 0.5 and 0.5 of a step, Gaussian smearing of 0.2 eV and a dipole correction. Each gas is one molecule in a box, at the same cutoff. Structures were converged on r²SCAN+rVV10's own forces, to 0.05 eV/Å, or at worst 0.1, unless a doubt says otherwise, by our optimiser, in which a learned potential only chooses the next point. Each energy is then a single point with a search for lower electronic states, magnetic ones included. The values in optB88-vdW and rev-vdW-DF2 are such single points on r²SCAN+rVV10's structures, and not those methods' own minima or saddles.", "search": "The structures were proposed by the potential PET-MAD (PET-MAD-S 1.6, learned from r²SCAN without spin), with D3(BJ) added. For binding, the whole precursor was dropped on the layer from up to 30 starts, and the lowest were briefly annealed with the layer. A reaction's own start counts as bound too, unless the potential's way in to it has a hump that would hinder it. A lower start behind such a hump is noted, or listed as a reaction if it binds by over 1.8 eV. Each search's energies count from the lowest, in DFT, of a few forms of the layer alone, among them any lower one that it had itself made. These reactions were searched, unless a note says otherwise: up to three sorts with the face itself, at the roomiest places that the layer leaves, and the likeliest of a few sorts of attack on the inhibitor. For each, the precursor was lowered into the layer from up to 30 starts, held with its bonds half made, and annealed. The lowest structures were climbed to saddles, or scanned along those bonds. Where the top was low, the precursor was also drawn back out by stages, to look for a higher point on its way in. DFT then converged the best path's top and its products, but didn't follow the path between them. A saddle has a negative curvature in DFT along the reacting bonds, and may have soft unstable motions besides. Where none was reached, the top is a structure that springs held, without the springs' energy, which can lie above or below the true saddle. Where the way in has a top too, the values are for the one whose free energy at 500 K is estimated to be higher, and each rate takes whichever is higher by its own method and temperature. A second learned potential also annealed some of the best structures, and its structure is used where DFT found that clearly lower. A lower pose or path, or another reaction altogether, may exist.", "states": "All of these are r²SCAN+rVV10's, unless a key names another method. An atom's number is its place in the cell, and a bonded neighbour is any atom within about 1.3 times the sum of the covalent radii, which at a saddle can be a mere contact. Energies count from the surface before the step, with any arriving gas far away. The dipole is the whole cell's, and is positive where its positive end is on top. The room above a site is the mean distance to the inhibitors' nearest heavy atom from points 1.5, 3 and 4.5 Å above it, each counted up to 6 Å. Positions are those of the precursor and the atoms that hold it, with the vacuum along +z.", "rates": "Rates are by transition-state theory, from each named method's energies on r²SCAN+rVV10's structures, with a value for each temperature. The spread is the range of the methods' logarithms. rev-vdW-DF2 and optB88-vdW are close kin, so their agreement shows little. Gases are ideal, with their translation, rigid rotation, symmetry number and spin. Estimated vibrations come from a rule of ours, which turns a gas's rigid motions into soft vibrations and is fitted to calculated ones, so their prefactors are only typical ones. On 919 calculated states, most of them outside that fit, it misses the free energy's thermal part by 12% on average (about 13-fold in a rate at 280 °C), and by far more with bulky ligands, so it's shifted to match a like calculated state where there is one. For a bulky precursor that is bonded or reacting on an insulator's layer, that shift instead comes from fits of ours to how tightly its structure is held, made on about 4,000 calculated states. With each face left out in turn, they miss those states' thermal part by 5% on average (about threefold in a rate at 250 °C). They're less sure in the most crowded states, and at a top that is no saddle. On a conductor's layer the same fits are used, and are less sure, since they were made on insulators. They're corrected there by half of their mean miss on the clean face, for that precursor or else for others. Every site is taken to cover 0.2 nm², to match the calculated one, to ignore its neighbours and to trap each molecule that strikes it while it's empty. Desorption follows from that by detailed balance. “At once” marks a constant over kT/h, about 10¹³ s⁻¹, where this theory fails and no spread is given. A reaction's rate is how fast an unreacted site is converted for good, if that were its only reaction. A product can fall back until its by-product leaves, or until a further step uses it up, which is assumed to take a second. Only the time that a site spends unreacted is counted, so a rate can exceed that step's. An H atom that splits off an arriving molecule on a metal is assumed not to return. The rate includes the wait for a molecule, so it can't exceed the collisions, and methods that all reach that limit may still differ on the barrier. Tunnelling, other conformers and a weakly bound molecule's free gliding are left out, so the spread isn't the whole error. These are single steps on an ideal face, and not rates of growth."}, "known_errors": ["This method's transition states missed our check against measurements: r²SCAN+rVV10 put 18 of 19, mostly of small molecules on silicon and metals, lower against the gas than experiments do, and was off by 0.38 eV on average (76% of their mean size, or 3.7 decades in a rate at 250 °C), and rev-vdW-DF2 by 0.30 eV (59%). A second check judged r²SCAN+rVV10's mean errors by pass marks that we fixed beforehand. Its measurements are mostly of small molecules, and its desorptions mostly of weakly bound ones, near 200 K. The 55 free-energy barriers to desorption from metals were 22% off, mostly too high, which passes, but is no better than guessing one value for all (rev-vdW-DF2 was 30% off, mostly too low, and misses). Without Au and Ag r²SCAN+rVV10's error is 32%, which would miss. The 31 on bare oxides and graphite were 18% off, which passes (rev-vdW-DF2 was 29% off, and misses). The 20 prefactors of desorption were 1.5 decades off, mostly too high, which only just passes, but is no better than guessing one value for all. The 16 free-energy barriers to a first reaction on metals were 26% off, mostly too low, which misses (rev-vdW-DF2 was 26% off, mostly too low, and misses). The 14 free-energy barriers to a layer's decomposition on metals were 51% off, mostly too high, which misses, and is no better than guessing one value for all (rev-vdW-DF2 was 50% off, and misses). The worst was four times too high, in a perfect layer that left its fragments no free site, and 3 more layers gave no value. The 10 chances that a precursor reacts at a collision were 4.2 decades off, too high in 8, which misses, and is no better than guessing one value for all (rev-vdW-DF2 was 4.0 decades off, too high in 8, and misses). About half of those references are our estimates from the dose that saturates a face, whereas the calculation is for its best site. The 12 chances that H₂ or CH₄ reacts at a collision with a metal were 1.6 decades off, too high in 12, which passes (rev-vdW-DF2 was 1.0 decades off, too high in 10, and passes). The 43 full layers' densities were 27% off, which misses. On metals the outcome was right for 42 of 43 molecules that react on heating, and 18 of 27 that leave whole, which misses. Another 5 of its slowest cases hadn't ended. No rate was checked for a precursor of Mo, Ru or Hf, on a native oxide, or for any precursor on a layer.", "The layer is one packing in a small periodic cell, on an ideal slab, and a missing molecule repeats in every cell. A real layer has a range of gaps, and boundaries and dirt, and can spread aside to make room. A co-reactant can also change it, as by hydrolysing a silane's remaining ligands. So these numbers don't say whether a real film grows. No barrier in a layer has been checked against a measurement.", "Forty cases on layers were searched again, from another seed and with twice the effort. In r²SCAN+rVV10, 76 bound states moved by 0.06 eV on average (5% of the binding), and three were lower by 0.2 to 0.9 eV. 126 reactions' tops moved by 0.15 eV (13% of their mean distance from the gas's level): 12 were lower by 0.2 to 1.3 eV, and 14 higher by 0.2 to 1.0. So the fastest rate at 250 °C moved over a hundredfold on 17 of 75 faces. Both searches share their potentials and their rules for sites, and can miss the same path.", "Outside the rates, energies are electronic ones, extrapolated to no smearing, with no zero-point, thermal or entropy terms and no spin–orbit coupling. They hold for this slab and coverage, and the slab's size wasn't varied for this case.", "These are calculated steps on ideal slabs, and no forecast of whether or where a film grows, even where the methods agree. A rule that we built on such steps called 22 of 50 published cases of selective deposition rightly (44%), where always saying “no selectivity” gets 25."], "on_the_full_layer": {"the_layer_alone": {"room_above_the_roomiest_site_Å": 2.5, "work_function_eV": 3.11, "dipole_e_Å": 1.52}, "binding": {"value": {"quantity": "adsorption energy of the whole precursor, which is negative where it binds", "eV": {"r²SCAN+rVV10": -0.65, "optB88-vdW": -0.86, "rev-vdW-DF2": -0.6}, "agreement": "The slab's 3 methods with dispersion agree on the sign, and span 0.26 eV, or 40% of r²SCAN+rVV10's value."}, "held_by": "no bond or hydrogen bond, going by distances", "shortest_distances_Å": {"its H to an inhibitor's H": 2.26}, "height_of_its_Ru_above_the_undisturbed_layer's_highest_heavy_atom_Å": 3.2, "bader_charge_of_the_bound_molecule_e": 0.0}, "reactions": [{"sort": "scission of its Ru–EtCp bond", "equation": "Ru(EtCp)₂ → Ru(EtCp)* + EtCp*", "outcome": "Its products didn't keep their bonds as DFT relaxed them."}, {"sort": "scission of one of its C–H bonds", "equation": "Ru(EtCp)₂ → C₁₄H₁₇Ru* + H*, by C–H scission"}, {"sort": "an attack at the S that anchors the inhibitor, with a ligand going to the face's Cu", "equation": "[C₄H₉S]* + Ru(EtCp)₂ → EtCp* + [C₄H₉S]Ru(EtCp)*", "outcome": "Its products didn't keep their bonds as DFT relaxed them."}], "rates": {"celsius": [150, 250, 350], "gas_pressure_Pa": 10, "log10_collisions_with_a_site_per_second": [4.2, 4.1, 4.1], "the_whole_molecule": {"vibrations": "estimated", "entropy_of_adsorption_J_per_mol_K_at_250_C_and_1_bar": -198, "desorption": {"log10_prefactor_per_second_at_250_C": 18.2, "arrhenius_activation_energy_eV_at_250_C": {"r²SCAN+rVV10": 0.54, "optB88-vdW": 0.75}, "log10_rate_constant_per_second": {"r²SCAN+rVV10": [11.8, 13.0, "at once"], "rev-vdW-DF2": [12.5, "at once", "at once"], "optB88-vdW": [9.3, 11.1, 12.2], "spread": [3.2, null, null]}}, "log10_share_of_sites_taken_if_it_did_not_react": {"r²SCAN+rVV10": [-7.6, -8.9, -9.8], "rev-vdW-DF2": [-8.3, -9.5, -10.2], "optB88-vdW": [-5.1, -6.9, -8.1], "spread": [3.2, 2.6, 2.1]}}, "reactions": [{"equation": "Ru(EtCp)₂ → C₁₄H₁₇Ru* + H*, by C–H scission"}]}}, "on_the_layer_with_one_molecule_missing": {"the_layer_alone": {"room_above_the_roomiest_site_Å": 4.3, "work_function_eV": 3.37, "dipole_e_Å": 1.3}, "binding": {"value": {"quantity": "adsorption energy of the whole precursor, which is negative where it binds", "eV": {"r²SCAN+rVV10": -1.06, "optB88-vdW": -1.18, "rev-vdW-DF2": -0.84}, "agreement": "The slab's 3 methods with dispersion agree on the sign, and span 0.34 eV, or 32% of r²SCAN+rVV10's value."}, "held_by": "no bond or hydrogen bond, going by distances", "shortest_distances_Å": {"its C to the face's Cu": 2.77}, "height_of_its_Ru_above_the_undisturbed_layer's_highest_heavy_atom_Å": 1.1, "bader_charge_of_the_bound_molecule_e": -0.05}, "reactions": [{"sort": "scission of its Ru–EtCp bond", "equation": "Ru(EtCp)₂ → Ru(EtCp)* + EtCp*", "outcome": "Its products didn't keep their bonds as DFT relaxed them."}, {"sort": "scission of one of its C–H bonds", "equation": "Ru(EtCp)₂ → C₁₄H₁₇Ru* + H*, by C–H scission"}, {"sort": "an attack at the S that anchors the inhibitor, with a ligand going to the face's Cu", "equation": "[C₄H₉S]* + Ru(EtCp)₂ → EtCp* + [C₄H₉S]Ru(EtCp)*", "outcome": "Its products didn't keep their bonds as DFT relaxed them."}], "rates": {"celsius": [150, 250, 350], "gas_pressure_Pa": 10, "log10_collisions_with_a_site_per_second": [4.2, 4.1, 4.1], "the_whole_molecule": {"vibrations": "estimated", "entropy_of_adsorption_J_per_mol_K_at_250_C_and_1_bar": -198, "desorption": {"log10_prefactor_per_second_at_250_C": 18.2, "arrhenius_activation_energy_eV_at_250_C": {"r²SCAN+rVV10": 0.95, "rev-vdW-DF2": 0.73, "optB88-vdW": 1.07}, "log10_rate_constant_per_second": {"r²SCAN+rVV10": [6.9, 9.1, 10.6], "rev-vdW-DF2": [9.5, 11.2, 12.3], "optB88-vdW": [5.5, 8.0, 9.6], "spread": [4.0, 3.2, 2.7]}}, "log10_share_of_sites_taken_if_it_did_not_react": {"r²SCAN+rVV10": [-2.8, -5.0, -6.5], "rev-vdW-DF2": [-5.4, -7.1, -8.2], "optB88-vdW": [-1.4, -3.8, -5.5], "spread": [4.0, 3.3, 2.7]}}, "reactions": [{"equation": "Ru(EtCp)₂ → C₁₄H₁₇Ru* + H*, by C–H scission"}]}}, "run_times": ["annealing of the layer with the learned potential PET-MAD and D3(BJ), 2 runs (150 to 164 atoms): 424 to 443 s each on 16 vCPUs (AMD EPYC).", "search for the precursor's poses on the layer with the learned potential PET-MAD and D3(BJ), 2 runs (183 to 197 atoms): 836 to 903 s each on 16 vCPUs (AMD EPYC).", "search for the precursor's reaction in the layer with the learned potential PET-MAD and D3(BJ), 6 runs (183 to 197 atoms): 2,856 to 4,828 s each on 16 vCPUs (AMD EPYC, Intel Xeon).", "r²SCAN+rVV10 relaxation of a molecule in the DFT code, with the learned potential PET-MAD choosing the steps (33 atoms): 253 s on 16 vCPUs (AMD EPYC).", "r²SCAN+rVV10 single point of a molecule in the DFT code, with a search for lower electronic states (33 atoms): 33 s on 16 vCPUs (AMD EPYC).", "r²SCAN+rVV10 relaxation, with the learned potential PET-MAD choosing the steps, 17 runs (150 to 197 atoms): 62 to 1,688 s each on 16 vCPUs (AMD EPYC, Intel Xeon).", "anneals by molecular dynamics, and relaxations with a learned potential, and not DFT, 6 runs (183 to 197 atoms): 155 to 179 s each on one shared H100.", "r²SCAN+rVV10 single point, with a search for lower electronic states, 8 runs (150 to 197 atoms): 1,075 to 3,292 s each on 16 vCPUs (AMD EPYC, Intel Xeon).", "r²SCAN+rVV10 search for a saddle in the DFT code, with the learned potential PET-MAD choosing the steps, 4 runs (183 to 197 atoms): 462 to 1,519 s each on 16 vCPUs (AMD EPYC, Intel Xeon).", "rev-vdW-DF2 single point, with a search for lower electronic states, 8 runs (150 to 197 atoms): 514 to 3,469 s each on 16 vCPUs (AMD EPYC, Intel Xeon).", "optB88-vdW single point, with a search for lower electronic states, 8 runs (150 to 197 atoms): 586 to 2,578 s each on 16 vCPUs (AMD EPYC, Intel Xeon).", "rev-vdW-DF2 single point of a molecule in the DFT code, with a search for lower electronic states (33 atoms): 31 s on 16 vCPUs (Intel Xeon).", "optB88-vdW single point of a molecule in the DFT code, with a search for lower electronic states (33 atoms): 23 s on 16 vCPUs (AMD EPYC)."]}